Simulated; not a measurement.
{"formula": "Tl3Sn2TaSe6", "space_group": "C2/m", "property": "Mössbauer parameters", "of": {"nucleus": "119Sn"}, "method": {"name": "r²SCAN+rVV10", "program": "dft", "known_error": "In our tests its isomer shifts missed 27 measured ones by 0.12 mm/s on average, and its splittings were typically a quarter off, and too large for tin(II)."}, "notes": ["The parameters are for atoms at rest. Velocities are for the γ ray of 23.87 keV. The splitting has the sign of eQVzz, for the excited level's tabulated quadrupole moment Q of −132 mb (Stone, IAEA, INDC(NDS)-0833, 2021).", "The isomer shift is against CaSnO₃ or SnO₂, from the density at the nucleus by a straight line that is fitted to the measured shifts of 27 sites. How well it ranks similar crystals hasn't been tested.", "Spin–orbit coupling is left out, which can move the gradients at and beside Tl, Sn and Ta. In our tests it moved some heavy elements' by next to nothing, and Bi's in Bi₂Se₃ by over half.", "The remaining notes are on the crystal's structure and ground state.", "With spin–orbit coupling a gap in r²SCAN+rVV10 is usually too narrow, so it needn't be nearer the real one than the gap without."], "caution": "The crystal's structure or ground state is in some doubt; see the notes after the results.", "values": {"sites": {"Sn": {"isomer_shift_mm_per_s": 3.53, "quadrupole_splitting_mm_per_s": 0.08, "Vzz_1e21_V_per_m2": -0.89, "asymmetry": 0.37, "Vzz_axis": "at 16° to its shortest bond (to Se)"}}}, "structure": {"cell": {"a": 7.188, "b": 12.333, "c": 7.729, "beta": 107.59}, "sites": [["Tl", "2a", 0, 0, 0], ["Tl", "4g", 0, 0.3276, 0], ["Sn", "4h", 0, 0.1663, 0.5], ["Ta", "2d", 0, 0.5, 0.5], ["Se", "4i", 0.2706, 0, 0.7078], ["Se", "8j", 0.216, 0.35, 0.6991]], "relaxed_in": "r²SCAN+rVV10", "starting_structure": "a calculated one from the Alexandria database"}, "ground_state": {"method": "r²SCAN+rVV10", "program": "dft", "energy_above_hull_meV_per_atom": 3, "magnetic_order": "none"}, "notes_on_the_results": {"notes": ["By Löwdin's projections, Sn's valence shell holds 1.83 s and 1.73 p electrons, of which the p orbital along the axis of Vzz holds 0.58 electrons, and the two across it 0.57 each on average. These counts move charge from anions to cations, so they compare only between sites with like neighbours, and to about 0.03 electron. In our tests an imbalance of under 0.2 electron followed the gradient poorly. In a few test crystals an s electron was worth about +3.6 mm/s of shift, and a p electron −0.4.", "The remaining notes are on the crystal's structure and ground state.", "In r²SCAN+rVV10, a gap as narrow as this crystal's is often half the real one, or less."]}, "run_times": {"this_property": ["r²SCAN+rVV10 single point with electric field gradients (12 atoms, 135 k-points): 7 s on 16 vCPUs (AMD EPYC).", "r²SCAN+rVV10 single point (12 atoms, 135 k-points): 18 s on 16 vCPUs (Intel Xeon).", "Together these used 6.7 vCPU-minutes."]}}